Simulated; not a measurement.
{"formula": "ZnGeN2", "space_group": "Pna2_1", "property": "relaxed structure and ground state", "method": {"name": "HSEsol", "program": "dft", "in_general": "The crystal is relaxed with density functional theory in a plane-wave PAW code, using HSEsol, a hybrid of PBEsol with a quarter of exact exchange at short range, with spin. DFT starts from a learned potential's guess (PET-MAD or PET-OMat) where that lies near the starting structure, and from the starting structure too where the guess goes far. A few collinear magnetic orders are tried wherever a moment survives, and the relaxation keeps the starting symmetry unless such an order lowers it. All this is at 0 K, for perfectly ordered crystals, without zero-point energy, spin–orbit coupling, a Hubbard U or long-range dispersion forces. Here r²SCAN relaxes each crystal first and searches its magnetic orders. HSEsol then relaxes it again on a coarser k-mesh, and its energy is corrected to the usual mesh by the change that r²SCAN shows between the two. In HSE06, where we tested it, that leaves an error of about 2 meV per atom in an insulator, and up to 20 in a metal. Where both functionals give a crystal no moments and a gap of over 0.15 eV, and r²SCAN shows that the coarser mesh displaces its structure, that is corrected in the same way.", "caveats": ["HSEsol keeps HSE06's screening length, which HSE06's authors chose partly by its agreement with 13 solids' measured band gaps, and this crystal may have been among them."]}, "structure": {"cell": {"a": 5.411, "b": 6.382, "c": 5.145}, "sites": [["Zn", "4a", 0.0838, 0.1245, 0], ["Ge", "4a", 0.0768, 0.6255, 0.001], ["N", "4a", 0.0659, 0.6098, 0.3599], ["N", "4a", 0.098, 0.1406, 0.3937]], "relaxed_in": "HSEsol", "starting_structure": "a measured one from the Crystallography Open Database", "before_relaxation": {"space_group": "Pna2_1", "cell": {"a": 5.454, "b": 6.441, "c": 5.194}, "sites": [["Zn", "4a", 0.083, 0.12, 0], ["Ge", "4a", 0.083, 0.625, 0], ["N", "4a", 0.07, 0.615, 0.365], ["N", "4a", 0.095, 0.14, 0.385]]}}, "values": {"volume_Å3_per_atom": 11.11, "density_g_per_cm3": 6.21, "formation_energy_eV_per_atom": -0.36, "band_gap_eV": 3.38, "least_direct_gap_eV": 3.38, "magnetic_order": "none"}, "measured": ["Measured at an unlisted temperature: a = 5.454 Å, b = 6.441 Å and c = 5.194 Å (Wintenberger et al., Materials Research Bulletin 8, 1049, 1973; COD 1528213). The relaxed volume is 2.6% smaller. In the measured cell, the relaxed fractional coordinates put every atom within 0.06 Å of its measured place."], "notes_on_the_results": {"notes": ["Relaxed ZnGeN₂: space group Pna2_1, 16 atoms in the primitive cell, 11.11 Å³ per atom, 6.21 g/cm³", "Neighbours: Zn has 4 N (1 at 2.01 and 3 at 2.03 Å) [ZnN₄ tetrahedron, angles 107 to 114°]. Ge has 4 N (1 at 1.84 and 3 at 1.85 Å) [GeN₄ tetrahedron]. N1 has 2 Ge at 1.84 and 1.85 Å and 2 Zn at 2.01 and 2.03 Å. N2 has 2 Ge at 1.85 Å and 2 Zn at 2.03 Å. The shortest Zn–Ge distance is 3.11 Å, Ge–Ge 3.14 Å and Zn–Zn 3.14 Å.", "Formation energy: −0.360 eV per atom, from hcp Zn (space group P6_3/mmc), Ge (space group Fd-3m) and N₂ molecules.", "Magnetism: no moments.", "r²SCAN had relaxed the crystal to 11.35 Å³ per atom.", "Band gap (HSEsol): 3.38 eV, direct, at Γ. On this structure r²SCAN's gap is 2.46 eV, and direct."]}, "run_times": {"this_calculation": ["r²SCAN single point, 4 runs (16 atoms): from 6 s (36 k-points) to 20 s (200 k-points) on 4 vCPUs, summing to 52 s.", "r²SCAN relaxation (16 atoms, 54 k-points, 4 steps): 25 s on 4 vCPUs (Intel Xeon Platinum 8488C).", "HSEsol relaxation (16 atoms, 36 k-points, 5 steps): 4.5 min on 16 vCPUs (AMD EPYC).", "r²SCAN single point with band energies (16 atoms, 54 k-points, bands at 93 k-points): 11 s on 16 vCPUs (AMD EPYC).", "r²SCAN single point with band energies (16 atoms, 54 k-points, bands at 4 k-points): 6 s on 4 vCPUs (AMD EPYC).", "HSEsol single point (16 atoms, 54 k-points): 22 s on 16 vCPUs (AMD EPYC).", "Together these used 87 vCPU-minutes."]}}